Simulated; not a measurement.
{"formula": "Y2AgSi3", "space_group": "Imm2", "property": "optical response and colour of a metal", "method": {"name": "r²SCAN", "program": "dft", "known_error": "In our tests on 21 metals, its reflectance near 633 nm missed the measured one by 4 percentage points in the median, but by 19 to 28 in copper, TiN and AuAl₂, and in an earlier test by 38 in VN."}, "notes": ["The spectrum is that of independent particles, without local fields or spin–orbit coupling. The free electrons' damping isn't calculated, but taken as 0.1 eV. The transitions between bands are smeared by 0.1 eV, and their lifetimes, which would smooth peaks and dips, are left out.", "A reflectance is a flat surface's at normal incidence, and the colour is that of its mirror reflection in daylight. They and ε are means over polarisations. The film is free-standing and has that mean ε, and the sunlight is AM1.5G. The sphere is far smaller than the wavelength, and a value for a range is a mean over photon energy.", "The lowest plasmon is taken as the first energy at which ε₁ rises through zero with an ε₂ under 2, or under 5 if that zero is sharp. The strongest peak of energy loss can lie far higher. Over 8 eV ε₁ often grazes zero, so the plasmon can be many eV wide, and another zero could have counted. Its energy hasn't been tested against measurement."], "values": {"unscreened_plasma_energy_of_free_electrons_eV": 3.84, "least_unscreened_plasma_energy_over_polarisations_eV": 3.07, "polarisation_of_plasmon_and_onset": "along a", "lowest_plasmon_eV": 14.99, "interband_onset_eV": null, "reflectance_percent": {"450 nm": 48, "550 nm": 46, "633 nm": 49, "650 nm": 50}, "permittivity_at_633_nm": {"ε1": 1.8, "ε2": 17}, "interband_ε2": {"0.5 eV": 23, "0.75 eV": 18, "1 eV": 25, "1.25 eV": 30, "1.5 eV": 24, "2 eV": 16, "3 eV": 15, "5 eV": 8.8}, "colour_CIELAB": {"L*": 74, "a*": 1, "b*": -1, "C*": 1}, "sunlight_absorbed_by_an_opaque_piece_percent": 47, "daylight_through_a_10_nm_film_percent": 27, "width_of_hyperbolic_range_eV": 0.0, "absorption_of_a_small_sphere_in_water_um2_per_um3": {"400 to 700 nm": 15, "700 to 1350 nm": 5.3}, "mean_interband_ε2_from_800_to_2500_nm": 24}, "structure": {"cell": {"a": 3.969, "b": 4.203, "c": 14.296}, "sites": [["Y", "2a", 0, 0, 0], ["Y", "2b", 0, 0.5, 0.2679], ["Ag", "2a", 0, 0, 0.5958], ["Si", "2a", 0, 0, 0.4277], ["Si", "2b", 0, 0.5, 0.6784], ["Si", "2b", 0, 0.5, 0.8392]], "relaxed_in": "r²SCAN", "starting_structure": "a guess, made by putting other elements into another crystal's structure, and relaxing or resizing it with learned potentials"}, "ground_state": {"method": "r²SCAN", "program": "dft", "energy_above_hull_meV_per_atom": 0, "magnetic_order": "none"}, "notes_on_the_results": {"notes": ["The free electrons' plasma energy is 3.84 eV (4.5 along a, 3.8 along b and 3.1 along c). The plasmon is given for light polarised along a, where the crystal conducts best. That polarisation's ε₁ first rises through zero at 0.93 eV, but with an ε₂ of 28 that is too damped to count as a plasmon. The lowest zero that is sharp, or has little loss, is the plasmon at 14.99 eV.", "Up to 8 eV, the mean ε₂ of the transitions between bands has a local peak of 31 at 1.2 eV. For light polarised along a, the ε₂ of the transitions between bands is already over 1 at 0.3 eV, the lowest energy that is looked at, so no onset is given. A clear window, in which it stays under 1 just above the plasmon, is looked for only where the plasmon lies under 5 eV.", "At 633 nm, by axis, ε is −1.8 + 17i along a, 3.5 + 15i along b and 3.6 + 18i along c. Depending on the polarisation, it reflects 53% along a, 46% along b and 49% along c, a contrast of 7 points.", "The absorption of a small sphere of it in water has no strong, clear peak between 0.5 and 5 eV, but rises to 60 μm² per μm³ by 5 eV. The sphere's plasmon needs ε₁ near −3.5 and a small ε₂.", "From 2.72 eV to 4.50 eV, ε₁ is negative for one polarisation and positive for another, and that is the widest of several such stretches. But to count as hyperbolic it has to be larger in size than ε₂ in both, and no such range is 0.05 eV wide. Within that stretch it comes nearest at 3.79 eV, where ε is −1.5 + 12i along a, 1.5 + 12i along b and −0.06 + 13i along c."]}, "run_times": {"this_property": ["r²SCAN single point with independent-particle optics (6 atoms, 480 k-points, 240-point k-mesh for the optics, 72 bands, k·p interpolation between the k-points): 62 s on 4 vCPUs (AMD EPYC)."]}}